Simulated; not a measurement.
{"formula": "BaGa2HfCl8", "space_group": "P2/m", "property": "orbital make-up of the electronic states", "method": {"name": "r²SCAN+rVV10, with Löwdin's projections of the states", "program": "our DFT code", "known_error": "In our tests on 61 crystals, our DFT code and VASP agreed within 0.05 eV on a centre and 1 point on a share nine times in ten, but another choice of orbitals often changes a share by 10 to 60% of itself, and typically moves a centre by 0.1 eV, or by 0.3 for an early metal's d and 0.7 for a metal's p."}, "notes": ["Our DFT code projects the states on free atoms' orbitals, made orthogonal by Löwdin's method, and our own script averages over energy, so counts and shares are approximate.", "A shell's centre is the mean energy of the middle 80% of its filled states, over all its element's atoms, and its marks are the means around their 10% and 90% points. Its count includes its share of the bonds, so a formally empty shell has one too.", "Energies are from the valence-band top, and states are counted down to −17 eV. A shell may have gaps between its marks, so its centre is a mean and needn't be a level. Weight in a distant band can pull a mark far out, and the centre too.", "The shares of the highest filled and the lowest empty state are means over any states that are degenerate with them. Those within 0.3 eV can differ, since a flatter band nearby can outweigh that state.", "The rest of the states lies in shells that aren't named, such as most elements' outer s, or in no orbital, as between the atoms. Most metals' empty p shells aren't projected on, so their neighbours' counts and shares take in part of that weight.", "The empty d shell of Ba is projected on for the shares, and not for the counts.", "The d shell of Ba is wide enough to take in part of the neighbours' states, so its weight in the filled states can be too high.", "These states are calculated without spin–orbit coupling, which would split Ba 5p and Hf 5d.", "The remaining notes are on the crystal's structure and ground state.", "The gap of a halide in r²SCAN+rVV10 is typically 25 to 35% too narrow, by our tests."], "caution": "The crystal's structure or ground state is in some doubt; see the notes after the results.", "values": {"filled_shells": {"Ba 5p": {"electrons_per_atom": 6.0, "centre_eV": -12.23, "lower_mark_eV": -12.7, "upper_mark_eV": -12.1}, "Ga 4s": {"electrons_per_atom": 2.0, "centre_eV": -2.72, "lower_mark_eV": -5.0, "upper_mark_eV": -0.3}, "Ga 4p": {"electrons_per_atom": 0.8, "centre_eV": null, "lower_mark_eV": null, "upper_mark_eV": -1.9}, "Hf 5d": {"electrons_per_atom": 2.4, "centre_eV": null, "lower_mark_eV": null, "upper_mark_eV": -2.5}, "Cl 3p": {"electrons_per_atom": 5.5, "centre_eV": -2.86, "lower_mark_eV": -4.4, "upper_mark_eV": -1.6}}, "shares_within_0.3_eV_of_the_valence_band_top_percent": {"Cl 3p": 52, "Ga 4s": 43, "Ga 4p": 2, "Hf 5d": 2, "the rest": 1}, "shares_within_0.3_eV_of_the_conduction_band_bottom_percent": {"Hf 5d": 71, "Cl 3p": 13, "Ga 4p": 8, "Ba 5d": 2, "the rest": 6}, "shares_of_the_highest_filled_state_percent": {"Cl 3p": 56, "Ga 4s": 42, "Ga 4p": 1, "Ba 5d": 1, "the rest": 1}, "shares_of_the_lowest_empty_state_percent": {"Hf 5d": 66, "Ga 4p": 13, "Cl 3p": 9, "Ba 5d": 7, "the rest": 5}}, "structure": {"cell": {"a": 5.84, "b": 8.759, "c": 7.262, "beta": 109.86}, "sites": [["Ba", "1a", 0, 0, 0], ["Ga", "2l", 0.5, 0.2443, 0.5], ["Hf", "1b", 0, 0.5, 0], ["Cl", "2m", 0.5363, 0, 0.2622], ["Cl", "2n", 0.4257, 0.5, 0.1968], ["Cl", "4o", 0.0523, 0.2972, 0.7788]], "relaxed_in": "r²SCAN+rVV10", "starting_structure": "a calculated one from the Alexandria database"}, "ground_state": {"method": "r²SCAN+rVV10", "program": "our DFT code", "energy_above_hull_meV_per_atom": 124, "magnetic_order": "none"}, "notes_on_the_results": {"notes": ["Part of Ga 4p lies far down, among the s bands, which pull its lower mark down to −15.0 eV, and can pull its centre too, which comes out at −5.29 eV, so neither is given as a value.", "Part of Hf 5d lies far down, among the s bands, which pull its lower mark down to −15.2 eV, and can pull its centre too, which comes out at −5.07 eV, so neither is given as a value.", "The highest energy at which Ba 5p holds most of the states is −12.03 eV, and the next band begins 6.75 eV above that.", "The remaining notes are on the crystal's structure and ground state.", "The crystal's relaxation moved far from the starting structure."]}, "run_times": {"this_property": ["Our DFT code, r²SCAN+rVV10 single point with density of states, 2 runs (12 atoms, 60 k-points, 560-point k-mesh for the density of states): 35 to 69 s each on 16 vCPUs (Intel Xeon).", "Of these, the runs added for the analysis of the shells (methods run: r²SCAN+rVV10) used 18 vCPU-minutes.", "Of these, the runs added for the analysis of the band edges (methods run: r²SCAN+rVV10) used 9.3 vCPU-minutes.", "A calculation may also rest on runs that weren't added for it."]}}